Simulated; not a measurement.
{"formula": "Ba2MgB6O12", "space_group": "R-3", "property": "dielectric response", "method": {"name": "r²SCAN perturbation theory, at 0 K", "program": "dft", "known_error": "In our tests against measurements, in r²SCAN, electronic permittivities of main-group and closed-shell compounds were typically 4% too high (65 crystals), and static ones under 20 were 4% off (85, mostly measured at room temperature)."}, "notes": ["The indices and the reflectance, at normal incidence, hold well below the gap and above the vibrations, and the polarisability is by Clausius and Mossotti's relation. A single permittivity is a mean over directions, and the single index and the reflectance follow from the mean electronic permittivity. The principal indices are listed lowest first, and the birefringence is their spread.", "Tensors have x along a and y in the plane of a and b, and a Born tensor is that of the atom at its site's listed position, with a row for each direction of the field. An element's sites are numbered in the structure's order.", "The listed frequencies are harmonic, at Γ and transverse, with each degenerate set given once. Stability away from Γ wasn't calculated.", "The remaining notes are on the crystal's structure and ground state.", "The gap in r²SCAN is typically 20 to 30% too narrow, by our tests."], "structure": {"cell": {"a": 7.079, "c": 16.611}, "sites": [["Ba", "6c", 0, 0, 0.2114], ["Mg", "3a", 0, 0, 0], ["B", "18f", 0.0563, 0.2245, 0.5885], ["O", "18f", 0.005, 0.7674, 0.0794], ["O", "18f", 0.0534, 0.2153, 0.4113]], "relaxed_in": "r²SCAN", "starting_structure": "a measured one from the Crystallography Open Database"}, "values": {"static_permittivity": 7.33, "electronic_permittivity": 2.83, "ionic_permittivity": 4.5, "refractive_index": 1.68, "principal_refractive_indices": [1.607, 1.719, 1.719], "birefringence": 0.111, "reflectance_below_the_gap": 0.065, "electronic_polarisability_Å3_per_formula_unit": 21.7, "static_permittivity_tensor": [[7.76, 0, 0], [0, 7.76, 0], [0, 0, 6.47]], "electronic_permittivity_tensor": [[2.95, 0, 0], [0, 2.95, 0], [0, 0, 2.58]], "born_charges_e": [{"site": "Ba", "mean": 2.7, "tensor": [[2.78, 0, 0], [0, 2.78, 0], [0, 0, 2.54]]}, {"site": "Mg", "mean": 2.27, "tensor": [[2.26, -0.2, 0], [0.2, 2.26, 0], [0, 0, 2.3]]}, {"site": "B", "mean": 2.09, "tensor": [[2.45, -0.27, 0.03], [-0.26, 2.92, 0.04], [0.02, -0.03, 0.9]]}, {"site": "O1", "mean": -1.76, "tensor": [[-2.33, 0.31, 0.1], [0.24, -1.6, -0.02], [0.07, 0.01, -1.34]]}, {"site": "O2", "mean": -1.61, "tensor": [[-2.44, -0.4, 0.01], [-0.39, -1.61, -0.03], [-0.04, -0.04, -0.79]]}], "infrared_active_frequencies_cm-1": [120, 125, 136, 221, 236, 246, 295, 341, 411, 499, 605, 655, 702, 704, 786, 966, 1111, 1237, 1428, 1520], "permittivity_that_each_adds": [1.23, 0.77, 0.58, 0.05, 0.1, 0.06, 0.61, 0.24, 0.18, 0.0, 0.0, 0.01, 0.12, 0.0, 0.0, 0.03, 0.0, 0.28, 0.22, 0.0], "other_optical_frequencies_cm-1": [97, 99, 145, 165, 166, 217, 230, 321, 411, 492, 600, 647, 683, 751, 786, 974, 1111, 1233, 1423, 1548], "highest_polar_longitudinal_frequency_cm-1": 1539}, "ground_state": {"method": "r²SCAN", "program": "dft", "energy_above_hull_meV_per_atom": 0, "magnetic_order": "none"}, "notes_on_the_results": {"notes": ["Of the 4.50 that the ions add to the mean permittivity, 1.23 comes from the vibration at 120 cm⁻¹ (kinetic energy 43% O, 38% Ba and 10% B), 0.77 from that at 125 cm⁻¹ (44% O, 42% Ba and 14% B) and 0.61 from that at 295 cm⁻¹ (82% Mg and 15% O). The polar vibrations' mean frequency, weighted by what each adds and taken over inverse squares, is 158 cm⁻¹.", "The lowest optical vibration's kinetic energy is 98% Ba, and the highest one's 74% B and 26% O.", "The structure's symmetry forbids piezoelectricity."]}, "run_times": {"this_property": ["r²SCAN DFPT Γ-point phonons, permittivity and Born charges with their ground state (21 atoms, 50 k-points, 50-point k-mesh for the density and further k-points of its own for the field's response): 28 s on 16 vCPUs (AMD EPYC)."]}}